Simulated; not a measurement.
{"formula": "ZrAs", "space_group": "P6_3/mmc", "property": "surface energy and work function", "of": {"face": "(1 0 -1 1)", "terminations": ["Zr, with As at 1.45 Å beneath it as cut", "As, with Zr at 0.64 Å and As at 1.34 Å beneath it as cut"]}, "method": {"name": "r²SCAN on a slab", "program": "dft", "known_error": "In our r²SCAN tests, work functions were 0.2 eV too low on average and up to 0.7 (37 faces of 16 crystals), and five elements' mean surface energies within 21% of measurement; compounds' are untested."}, "notes": ["The surface stress is rough: in our test on one face of a metal, it went from 0.8 to 1.9 N/m with the mesh and the thickness.", "The cut isn't flat, but goes round some atoms.", "The cut breaks 17.6 Zr–As (2.68 to 2.80 Å) and 9.8 Zr–Zr (3.44 to 3.74 Å) bonds per nm², for the two new faces together.", "The slab's two sides differ, so its energy and stress are their means, and any pair of numbers is in the order of the terminations.", "The slab is bare and stoichiometric. A learned potential (PET-OMat) chose its cut and starting positions, from which r²SCAN relaxed it, with its middle held. A reconstruction may have been missed, and no other thickness was tried."], "caution": "The crystal's structure or ground state is in some doubt; see the notes after the results.", "values": {"mean_surface_energy_J_per_m2": 1.35, "work_function_eV": [3.19, 4.07], "mean_tensile_surface_stress_averaged_over_directions_N_per_m": 0.8, "outer_atoms_move_out_from_slab_middle_A": [{"Zr": -0.6}, {"As": -0.16}]}, "structure": {"cell": {"a": 3.832, "c": 12.89}, "sites": [["Zr", "4f", "1/3", "2/3", 0.6168], ["As", "2a", 0, 0, 0], ["As", "2c", "1/3", "2/3", 0.25]], "relaxed_in": "r²SCAN", "starting_structure": "a measured one from the Crystallography Open Database", "slab": {"atoms": 32, "thickness_A": 12.9, "surface_cell": {"a": 3.83, "b": 13.45, "gamma": 81.8}}}, "ground_state": {"method": "r²SCAN", "program": "dft", "energy_above_hull_meV_per_atom": 0, "magnetic_order": "none"}, "notes_on_the_results": {"notes": ["Another cut of this face gives 1.38 J/m².", "The remaining notes are on the crystal's structure and ground state.", "Learned potentials relaxed some other structures of this formula and put them higher, and DFT didn't calculate them, so one may still be lower."]}, "run_times": {"this_property": ["The learned potential PET-OMat, first guess at the structure, which DFT may not use (8 atoms): 12 s on 4 vCPUs (AMD EPYC).", "The learned potential PET-OMat, screening and relaxations of candidate slabs, 3 runs (at most 112 atoms): from 17 s (1 face) to 4.1 min (13 faces) on 16 vCPUs (AMD EPYC), summing to 5.2 min.", "r²SCAN relaxation in a fixed cell, 4 runs (cell with vacuum): from 28 s (16 atoms, 60 k-points, 4 steps) to 2.0 min (32 atoms, 30 k-points, 5 steps) on 16 vCPUs (AMD EPYC), summing to 4.8 min.", "r²SCAN single point, 6 runs: from 27 s (16 atoms, 810 k-points) to 2.5 min (64 atoms, 40 k-points, cell with vacuum) on 16 vCPUs (AMD EPYC), summing to 7.3 min.", "r²SCAN single point, 2 runs (8 atoms): 74 s (1,500 k-points) and 2.1 min (1,575 k-points) on 4 vCPUs (AMD EPYC).", "Together these used 4.9 vCPU-hours.", "These runs were for 4 cuts of its faces together."]}}